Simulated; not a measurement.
{"formula": "Zr6Sn2O", "space_group": "P4/mnc", "property": "orbital make-up of the electronic states", "method": {"name": "r²SCAN, with Löwdin's projections of the states", "program": "our DFT code", "known_error": "In our tests on 61 crystals, our DFT code and VASP agreed within 0.05 eV on a centre and 1 point on a share nine times in ten, but another choice of orbitals often changes a share by 10 to 60% of itself, and typically moves a centre by 0.1 eV, or by 0.3 for an early metal's d and 0.7 for a metal's p."}, "notes": ["Our DFT code projects the states on free atoms' orbitals, made orthogonal by Löwdin's method, and our own script averages over energy, so counts and shares are approximate.", "A shell's centre is the mean energy of the middle 80% of its filled states, over all its element's atoms, and its marks are the means around their 10% and 90% points. Its count includes its share of the bonds, so a formally empty shell has one too.", "What a shell has below the lowest energy that is counted, as in the 2s bands of N, O and F, is left out, so its count can be short.", "Energies are from the Fermi level, and states are counted down to −12 eV, or −17 for Sn 5s. A shell may have gaps between its marks, so its centre is a mean and needn't be a level. Weight in a distant band can pull a mark far out, and the centre too.", "Densities of states are of both spins, and are converged to about 5%, except beside narrow peaks and in dips. Those at the Fermi level are averaged over about 0.1 eV, so beside a steep edge they take in its tail.", "The rest of the states lies in shells that aren't named, such as most elements' outer s, or in no orbital, as between the atoms. Most metals' empty p shells aren't projected on, so their neighbours' counts and shares take in part of that weight.", "These states are calculated without spin–orbit coupling, which would split Sn 5p."], "structure": {"cell": {"a": 6.134, "c": 9.603}, "sites": [["Zr", "4e", 0, 0, 0.249], ["Zr", "8h", 0.2241, 0.2894, 0], ["Sn", "4d", 0, 0.5, 0.25], ["O", "2a", 0, 0, 0]], "relaxed_in": "r²SCAN", "starting_structure": "a calculated one from the Alexandria database"}, "values": {"filled_shells": {"Zr 4d": {"electrons_per_atom": 3.1, "centre_eV": -1.63, "lower_mark_eV": -5.4, "upper_mark_eV": -0.4}, "Sn 5s": {"electrons_per_atom": 1.3, "centre_eV": -8.2, "lower_mark_eV": -8.8, "upper_mark_eV": -6.6}, "Sn 5p": {"electrons_per_atom": 3.0, "centre_eV": -3.03, "lower_mark_eV": -4.2, "upper_mark_eV": -1.5}, "O 2p": {"electrons_per_atom": 4.8, "centre_eV": -6.98, "lower_mark_eV": -7.1, "upper_mark_eV": -5.5}}, "states_at_the_fermi_level_per_eV_per_atom": 0.54, "mean_states_per_eV_per_atom_in_ranges_from_the_fermi_level": {"−1.5 to 0 eV": 0.87, "−0.3 to 0 eV": 0.59, "0 to 0.3 eV": 0.48, "0 to 1.5 eV": 0.68}, "shares_at_the_fermi_level_percent": {"Zr 4d": 86, "Sn 5p": 5, "O 2p": 1, "the rest": 7}, "states_at_the_fermi_level_per_eV_per_atom_of_its_element": {"Zr 4d": 0.7, "Sn 5s": 0.012, "Sn 5p": 0.13, "O 2p": 0.069}}, "ground_state": {"method": "r²SCAN", "program": "our DFT code", "energy_above_hull_meV_per_atom": 120, "magnetic_order": "none"}, "notes_on_the_results": {"notes": ["Within 1.5 eV of the Fermi level the density of states, per eV and atom and averaged over about 0.1 eV, is highest (1.39) at −0.70 eV. It stays above half of that from −1.18 to −0.23 eV. Within 1.5 eV of the Fermi level it is lowest (0.35) at +1.35 eV."]}, "run_times": {"this_property": ["Our DFT code, r²SCAN single point with density of states (18 atoms, 144 k-points, 847-point k-mesh for the density of states): 35 s on 16 vCPUs (AMD EPYC)."]}}